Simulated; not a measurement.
{"formula": "C15H18FeLiN", "space_group": "P-1", "property": "Bader charges", "method": {"name": "r²SCAN+rVV10, with Bader's analysis of the density", "program": "our DFT code", "known_error": "In our tests on over 100 crystals, our DFT code's and VASP's mean charges of an element differed by 0.01 e in the median, and by about 0.3 e at most, in perchlorates, where our DFT code's match a calculation with all the electrons."}, "notes": ["Sites are numbered by element in the order of the structure's list, and are given only where an element's atoms differ by 0.05 e or more.", "A Bader charge is not an oxidation state: in a salt it's usually smaller, and in an alloy it also counts how the atoms share the space.", "Our own script averages the atoms' charges, and gives any maximum of the density on a bond between two like atoms of a non-metal or metalloid to those atoms.", "The remaining notes are on the crystal's structure and ground state.", "In a crystal of molecules, the gap in r²SCAN+rVV10 was typically 35 to 45% narrower than by G₀W₀ in our tests."], "values": {"mean_charges_e": {"Li": 0.87, "Fe": 0.8, "C": -0.07, "N": -1.11, "H": 0.03}, "charges_of_unlike_sites_e": {"C1": -0.19, "C2": 0.3, "C3": -0.53, "C4": 0.33, "C5": -0.18, "C6": -0.18, "C7": -0.18, "C8": 0.33, "C9": -0.15, "C10": 0.01, "C11": 0.04, "C12": -0.16, "C13": -0.21, "C14": -0.1, "C15": -0.15, "H1": 0.02, "H2": 0.01, "H3": 0.03, "H4": 0.05, "H5": 0.02, "H6": 0.05, "H7": 0.02, "H8": 0.01, "H9": 0.05, "H10": 0.02, "H11": -0.01, "H12": 0.03, "H13": 0.04, "H14": 0.06, "H15": 0.0, "H16": 0.03, "H17": -0.01, "H18": 0.06}, "mean_basin_volumes_Å3": {"Li": 3.3, "Fe": 10.2, "C": 9.9, "N": 10.6, "H": 6.8}}, "structure": {"cell": {"a": 7.289, "b": 9.165, "c": 9.719, "alpha": 95.27, "beta": 109.15, "gamma": 101.38}, "sites": [["Li", "2i", 0.064, 0.1141, 0.464], ["Fe", "2i", 0.3115, 0.2624, 0.7478], ["C", "2i", 0.0198, 0.2491, 0.727], ["C", "2i", 0.0409, 0.2142, 0.1857], ["C", "2i", 0.0371, 0.1037, 0.6708], ["C", "2i", 0.1225, 0.6506, 0.6908], ["C", "2i", 0.1507, 0.3003, 0.8773], ["C", "2i", 0.1875, 0.0675, 0.7944], ["C", "2i", 0.2539, 0.1853, 0.9204], ["C", "2i", 0.2591, 0.924, 0.7851], ["C", "2i", 0.3883, 0.6629, 0.1672], ["C", "2i", 0.3991, 0.9227, 0.6959], ["C", "2i", 0.4129, 0.9471, 0.2505], ["C", "2i", 0.4124, 0.3932, 0.6152], ["C", "2i", 0.4298, 0.2411, 0.5873], ["C", "2i", 0.4506, 0.7957, 0.2767], ["C", "2i", 0.4745, 0.5477, 0.2326], ["N", "2i", 0.0768, 0.7967, 0.7172], ["H", "2i", -0.0161, 0.5626, 0.6555], ["H", "2i", 0.0413, 0.7571, 0.9211], ["H", "2i", 0.0788, 0.6869, 0.3354], ["H", "2i", 0.0781, 0.1071, 0.164], ["H", "2i", 0.1787, 0.3026, 0.2384], ["H", "2i", 0.1695, 0.4058, 0.946], ["H", "2i", 0.1853, 0.6459, 0.6037], ["H", "2i", 0.2267, 0.624, 0.7908], ["H", "2i", 0.2998, 0.6554, 0.0521], ["H", "2i", 0.313, 0.9208, 0.5791], ["H", "2i", 0.3413, 0.9072, 0.8981], ["H", "2i", 0.3101, 0.9722, 0.305], ["H", "2i", 0.3677, 0.1895, 0.0266], ["H", "2i", 0.3318, 0.4531, 0.5344], ["H", "2i", 0.3326, 0.9411, 0.1322], ["H", "2i", 0.3693, 0.1669, 0.481], ["H", "2i", 0.4486, 0.8174, 0.7009], ["H", "2i", 0.46, 0.4368, 0.1756]], "relaxed_in": "r²SCAN+rVV10", "starting_structure": "a measured one from the Crystallography Open Database"}, "ground_state": {"method": "r²SCAN+rVV10", "program": "our DFT code", "energy_above_hull_meV_per_atom": 184, "magnetic_order": "none"}, "notes_on_the_results": {"notes": ["The remaining notes are on the crystal's structure and ground state.", "Its volume ends 6% smaller than in the measured structure from which it began. The calculation leaves out thermal and zero-point expansion."]}, "run_times": {"this_property": ["Our DFT code, r²SCAN+rVV10 single point with Bader charges (72 atoms, 80 k-points): 1.7 min on 16 vCPUs (Intel Xeon)."]}}